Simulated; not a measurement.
{"material": "amorphous SiO₂/largely crystalline HfO₂ with an oxide layer of 50% C and 50% Gd", "family": "dipole layers between amorphous silica and largely crystalline hafnia", "design": {"dopant": "Gd", "codopant": "C", "share": 50}, "added_cations_1e14_per_cm2": {"C": 3.63, "Gd": 3.63}, "method": "Learned potentials made this structure. NEP89 quenched the two films, and PET-MAD relaxed them, and then, with every mass set to 25 u, melted the middle of the stack at 5000 K, held it at 3200 K for 4.5 ps, cooled it to 1400 K in 9 ps and then to 100 K, and relaxed it. r²SCAN in VASP at 420 eV (PAW, Γ point, dipole correction) then relaxed it for up to 12 steps, towards 0.12 eV/Å. Atoms tagged 0 stayed where the potentials put them, and those tagged 2 moved as one body. A threshold shift is the vacuum step of a blank, which is the same stack with a layer of HfO₂, less this stack's. The learned potential is poor for open 4f shells, so it melted Y in place of Gd, and only the DFT relaxation tells the two apart. There Gd is trivalent, with its 4f electrons held in the core, so their levels are left out of the gap. In trials with C alone, no chain of bonds joined the silica to the hafnia in 12 of 16 cells. The shift of such a cell is that of two separate faces with the oxide between them, and not of a bonded gate stack. About half of the carbon was free CO₂. Our DFT code has no PAW file of Eu, Gd or Yb with 4f in the core, so VASP calculated these cells. The undoped ones are our DFT code's.", "check_against_measurements": "This method missed its check: for six elements, differences between mean shifts were 0.32 V off, where 0.25 was allowed and predicting no change gives 0.44. That supports a large change's direction, and not its size. The other quantities are unchecked. No measured shift was compared for C. Measured with Gd alone, in other stacks: about −0.35 V from a cap of unknown dose, though +0.11 V without the gate's silicon overlayer (Caraveo-Frescas et al., Applied Physics Letters, 2012).", "limits": "There is no silicon channel, gate metal or fixed charge, and the layer was put at the interface by hand. The potentials have no explicit long-range electrostatics. PET-MAD's energies favour large dipoles more than r²SCAN's do, so it probably exaggerates differences between layers. The slab's free faces can set its gap. The melt's height is fixed by an assumed volume for each oxide, which the added thickness mostly repeats.", "note": "This is one small glass. Its step scatters from glass to glass by 0.6 to 1.2 V, depending on the layer, so only the mean of many is a prediction. A state's shares are of its weight inside VASP's PAW spheres, and another division would give other shares.", "zero_of_the_shifts": "The blank only adds HfO₂ to HfO₂, which should shift nothing, yet its vacuum step lies 0.26 ± 0.05 V from that of the stack with no layer, for an unknown cause. So the zero of these shifts is unsure by about that much, and those from the blank were mostly more negative than the measured ones.", "threshold_shift_of_all_cells_V": {"mean": -0.53, "standard_error": 0.09, "cells": 125, "mean_from_the_stack_with_no_layer": -0.276}, "r2SCAN": {"vacuum_step_hafnia_less_silica_eV": -2.651, "slab_gap_eV": 3.81, "highest_filled_state_shares": {"Si": 0.01, "O": 0.95, "Hf": 0.0, "C": 0.0, "Gd": 0.03}, "lowest_empty_state_shares": {"Si": 0.0, "O": 0.14, "Hf": 0.86, "C": 0.0, "Gd": 0.0}, "threshold_shift_V": 1.046, "largest_force_left_eV_per_angstrom": 0.249, "dopants": {"C": {"effective_coordination_number": 2.48, "oxygen_bond_angstrom": 1.228, "share_of_its_oxygens_on_Si": 0.1, "share_of_its_oxygens_on_Hf": 0.3}, "Gd": {"effective_coordination_number": 4.83, "oxygen_bond_angstrom": 2.259, "share_of_its_oxygens_on_Si": 0.37, "share_of_its_oxygens_on_Hf": 0.63}}, "Si_O_Si_bridges": 43, "oxygens_on_one_Si": 10, "O_O_bonds": 0}, "structure_from_the_learned_potentials": {"cell_angstrom": [10.5, 10.5, 30.0], "elements": "Si Si O O Si O O Si O Si Si Si O O O O Si Si O O O O Si O O O O O Si O Si O O O O O Si O Si O Si O O O O O O O O O Si O Si Si Si Si O Si O O O O O Si Si O O O O O O Si O Hf O Hf O O O O O O O O O Hf O Hf Hf O O O O O O Hf Hf O Hf Hf O O O O O O Hf Hf O Hf Hf Hf O O Hf O Hf O O Hf O Hf O O Hf Hf O Hf O O O O O O Hf O O O O Hf O Hf O O O C O O O Gd O O C O C O O O Gd C Gd O Gd O O O", "tags": "0110000100011010001011010101101001010110101110000001011100011110110101012221211111212112122112121111211222211121222122222222121122211122112211111111111111111111111111", "positions_angstrom": [[4.136, 7.156, 6.467], [0.839, 7.835, 15.49], [9.996, 6.936, 15.111], [8.192, 3.64, 8.785], [0.783, 10.255, 6.119], [3.46, 0.611, 9.151], [5.888, 6.121, 8.685], [3.902, 6.684, 11.718], [10.328, 5.417, 8.063], [1.398, 2.364, 6.612], [1.23, 7.497, 6.038], [8.425, 7.16, 15.324], [10.156, 7.132, 12.005], [1.045, 3.868, 6.188], [2.858, 2.757, 10.413], [9.166, 0.664, 8.984], [3.33, 0.616, 7.543], [4.938, 7.411, 9.082], [5.076, 6.852, 12.852], [4.761, 0.127, 7.004], [6.034, 2.521, 13.462], [7.461, 6.944, 14.075], [5.347, 4.935, 7.663], [5.37, 3.261, 10.904], [4.253, 4.158, 8.572], [2.061, 6.787, 15.133], [7.31, 9.97, 7.22], [1.196, 6.352, 10.106], [8.959, 6.77, 10.947], [4.71, 5.647, 6.348], [8.738, 3.644, 10.305], [0.608, 2.029, 7.993], [0.932, 1.259, 5.483], [1.092, 0.721, 10.218], [3.703, 7.352, 8.025], [3.743, 5.211, 11.053], [5.804, 9.42, 7.288], [7.813, 2.898, 11.424], [6.662, 6.475, 12.751], [8.168, 1.87, 6.838], [10.484, 1.529, 9.395], [9.794, 10.191, 6.715], [5.282, 3.001, 16.132], [0.881, 9.217, 14.711], [1.193, 5.048, 12.659], [0.265, 6.257, 5.594], [1.03, 7.616, 7.667], [5.348, 8.243, 6.22], [2.071, 10.156, 7.137], [5.714, 8.797, 8.792], [7.937, 3.423, 7.212], [10.109, 2.808, 10.306], [8.584, 0.428, 7.462], [2.663, 1.111, 10.504], [4.03, 3.848, 10.199], [1.106, 6.368, 11.771], [6.418, 3.913, 7.035], [10.377, 4.962, 6.501], [2.784, 7.264, 5.61], [4.431, 7.638, 10.558], [2.461, 7.231, 12.223], [8.959, 5.161, 10.774], [6.69, 4.884, 12.62], [0.256, 6.779, 8.832], [6.424, 3.365, 12.129], [7.484, 7.174, 11.51], [2.973, 2.084, 6.914], [9.4, 7.426, 9.506], [0.846, 8.879, 5.268], [1.036, 7.886, 17.152], [8.918, 4.305, 6.257], [4.822, 2.606, 14.587], [3.578, 0.339, 24.668], [10.198, 7.337, 23.205], [6.064, 2.088, 22.905], [8.614, 2.216, 20.608], [6.062, 5.587, 22.912], [2.906, 6.995, 18.706], [5.126, 5.264, 18.894], [8.253, 1.774, 16.213], [4.537, 3.859, 21.129], [6.914, 8.688, 19.722], [0.813, 9.086, 22.912], [10.295, 1.455, 13.074], [0.81, 5.588, 22.918], [3.39, 7.211, 16.755], [1.564, 9.306, 19.899], [2.285, 2.088, 24.297], [3.573, 2.214, 20.526], [8.826, 3.836, 24.673], [8.787, 2.093, 22.709], [8.164, 6.287, 18.596], [3.372, 5.108, 16.558], [3.54, 2.094, 22.713], [5.371, 7.382, 16.969], [10.198, 3.837, 23.202], [0.778, 3.562, 19.119], [9.685, 7.382, 20.97], [9.001, 5.423, 20.534], [8.678, 9.235, 20.614], [6.063, 9.086, 22.91], [1.696, 1.892, 19.982], [7.419, 0.594, 20.538], [3.538, 9.085, 22.716], [3.576, 3.837, 24.671], [8.784, 5.586, 22.716], [2.284, 5.586, 24.302], [5.811, 10.475, 19.496], [4.49, 0.358, 21.08], [6.948, 8.137, 17.69], [2.284, 9.086, 24.3], [0.877, 7.489, 19.224], [8.826, 0.34, 24.663], [8.825, 7.337, 24.675], [7.533, 9.086, 24.298], [3.425, 9.083, 15.868], [10.201, 0.338, 23.196], [6.385, 3.836, 24.723], [3.535, 5.586, 22.715], [7.535, 2.088, 24.293], [3.575, 7.336, 24.67], [4.951, 0.338, 23.198], [6.388, 0.339, 24.723], [1.135, 3.836, 24.729], [3.765, 5.694, 20.378], [7.533, 5.586, 24.3], [0.212, 5.53, 19.301], [3.312, 8.735, 20.637], [1.138, 0.338, 24.723], [1.135, 7.339, 24.732], [6.385, 7.338, 24.725], [3.706, 3.61, 14.03], [9.656, 9.017, 18.907], [9.91, 0.35, 21.028], [4.947, 3.837, 23.198], [8.787, 9.083, 22.715], [4.558, 1.824, 18.771], [9.061, 4.481, 17.588], [0.813, 2.089, 22.91], [4.948, 7.335, 23.199], [1.896, 0.972, 17.102], [4.401, 3.934, 17.74], [4.759, 7.329, 21.057], [2.112, 7.031, 20.903], [8.136, 8.503, 16.142], [8.429, 5.52, 17.55], [2.998, 0.492, 11.943], [7.686, 3.958, 20.498], [1.635, 2.047, 15.165], [1.956, 4.586, 14.612], [6.318, 10.11, 17.579], [10.193, 3.776, 21.026], [7.715, 2.108, 17.171], [2.797, 4.035, 19.247], [1.566, 2.032, 16.424], [9.775, 2.154, 18.951], [9.857, 3.438, 14.193], [4.142, 9.466, 18.946], [4.273, 0.204, 16.857], [10.06, 2.445, 13.622], [0.488, 0.303, 18.88], [7.175, 2.412, 18.163], [2.511, 10.435, 13.983], [4.252, 1.071, 14.831], [7.876, 5.977, 16.426], [1.204, 3.111, 17.058]]}, "structure_after_r2SCAN": {"cell_angstrom": [10.5, 10.5, 30.0], "elements": "Si Si O O Si O O Si O Si Si Si O O O O Si Si O O O O Si O O O O O Si O Si O O O O O Si O Si O Si O O O O O O O O O Si O Si Si Si Si O Si O O O O O Si Si O O O O O O Si O Hf O Hf O O O O O O O O O Hf O Hf Hf O O O O O O Hf Hf O Hf Hf O O O O O O Hf Hf O Hf Hf Hf O O Hf O Hf O O Hf O Hf O O Hf Hf O Hf O O O O O O Hf O O O O Hf O Hf O O O C O O O Gd O O C O C O O O Gd C Gd O Gd O O O", "tags": "0110000100011010001011010101101001010110101110000001011100011110110101012221211111212112122112121111211222211121222122222222121122211122112211111111111111111111111111", "positions_angstrom": [[4.136, 7.156, 6.467], [0.773, 7.601, 15.37], [9.966, 6.616, 15.142], [8.192, 3.64, 8.785], [0.783, 10.255, 6.119], [3.46, 0.611, 9.151], [5.888, 6.121, 8.685], [3.914, 6.637, 11.713], [10.328, 5.417, 8.063], [1.398, 2.364, 6.612], [1.23, 7.497, 6.038], [8.384, 6.811, 15.361], [10.179, 7.128, 11.999], [1.045, 3.868, 6.188], [2.809, 2.748, 10.401], [9.166, 0.664, 8.984], [3.33, 0.616, 7.543], [4.938, 7.411, 9.082], [5.07, 6.779, 12.867], [4.761, 0.127, 7.004], [6.042, 2.381, 13.313], [7.43, 6.666, 14.108], [5.347, 4.935, 7.663], [5.35, 3.154, 10.801], [4.253, 4.158, 8.572], [2.02, 6.639, 14.892], [7.31, 9.97, 7.22], [1.24, 6.396, 10.07], [8.962, 6.753, 10.962], [4.71, 5.647, 6.348], [8.766, 3.635, 10.287], [0.608, 2.029, 7.993], [0.932, 1.259, 5.483], [1.073, 0.688, 10.196], [3.703, 7.352, 8.025], [3.758, 5.168, 11.054], [5.804, 9.42, 7.288], [7.829, 2.827, 11.352], [6.644, 6.36, 12.734], [8.168, 1.87, 6.838], [10.483, 1.523, 9.384], [9.794, 10.191, 6.715], [5.099, 2.619, 15.912], [0.679, 9.012, 14.661], [1.194, 4.994, 12.485], [0.265, 6.257, 5.594], [1.03, 7.616, 7.667], [5.348, 8.243, 6.22], [2.071, 10.156, 7.137], [5.714, 8.797, 8.792], [7.937, 3.423, 7.212], [10.143, 2.81, 10.303], [8.584, 0.428, 7.462], [2.638, 1.099, 10.466], [4.005, 3.81, 10.17], [1.12, 6.378, 11.712], [6.418, 3.913, 7.035], [10.377, 4.962, 6.501], [2.784, 7.264, 5.61], [4.458, 7.603, 10.572], [2.475, 7.234, 12.207], [8.973, 5.142, 10.794], [6.613, 4.785, 12.494], [0.256, 6.779, 8.832], [6.416, 3.263, 12.001], [7.493, 7.133, 11.561], [2.973, 2.084, 6.914], [9.395, 7.405, 9.519], [0.846, 8.879, 5.268], [1.197, 7.653, 16.992], [8.918, 4.305, 6.257], [4.728, 2.376, 14.294], [3.758, 0.25, 24.348], [10.378, 7.248, 22.885], [6.244, 1.998, 22.585], [8.815, 2.169, 20.333], [6.242, 5.497, 22.592], [3.145, 6.921, 18.488], [5.267, 5.112, 18.574], [8.495, 1.806, 15.994], [4.67, 3.771, 20.827], [7.114, 8.79, 19.463], [0.993, 8.996, 22.592], [10.057, 1.023, 12.937], [0.991, 5.499, 22.598], [3.379, 7.092, 16.461], [2.023, 9.311, 19.453], [2.465, 1.999, 23.977], [3.69, 2.14, 20.268], [9.007, 3.747, 24.353], [8.968, 2.003, 22.389], [8.017, 6.35, 18.456], [3.425, 5.006, 16.283], [3.721, 2.005, 22.393], [5.344, 7.236, 16.576], [10.378, 3.748, 22.882], [0.909, 3.519, 18.832], [9.865, 7.277, 20.705], [9.132, 5.341, 20.195], [8.861, 9.164, 20.327], [6.243, 8.997, 22.589], [1.821, 1.887, 19.743], [7.624, 0.575, 20.249], [3.719, 8.996, 22.396], [3.756, 3.748, 24.351], [8.965, 5.497, 22.396], [2.464, 5.497, 23.981], [6.04, 10.686, 19.12], [4.667, 0.259, 20.724], [6.68, 8.17, 17.555], [2.464, 8.996, 23.98], [1.103, 7.446, 19.071], [9.007, 0.25, 24.343], [9.005, 7.248, 24.355], [7.713, 8.996, 23.977], [3.39, 8.973, 15.621], [10.381, 0.248, 22.876], [6.566, 3.747, 24.402], [3.716, 5.497, 22.395], [7.715, 1.999, 23.973], [3.756, 7.247, 24.35], [5.131, 0.248, 22.878], [6.568, 0.25, 24.403], [1.316, 3.746, 24.409], [3.944, 5.624, 20.074], [7.713, 5.496, 23.98], [0.45, 5.5, 19.058], [3.684, 8.676, 20.273], [1.318, 0.249, 24.403], [1.315, 7.25, 24.412], [6.565, 7.248, 24.405], [3.668, 3.455, 13.792], [9.983, 8.892, 18.74], [10.102, 0.271, 20.736], [5.127, 3.748, 22.877], [8.967, 8.994, 22.394], [4.689, 1.744, 18.534], [8.986, 4.418, 18.017], [0.993, 2.0, 22.589], [5.128, 7.246, 22.879], [2.096, 0.998, 16.868], [4.421, 3.836, 17.449], [5.018, 7.187, 20.75], [2.364, 7.052, 20.677], [8.118, 8.113, 16.238], [8.334, 5.406, 17.606], [2.988, 0.415, 11.857], [7.832, 3.858, 20.389], [1.535, 1.842, 14.879], [1.88, 4.401, 14.402], [6.494, 10.19, 17.196], [10.362, 3.71, 20.705], [7.891, 2.0, 16.96], [2.932, 3.951, 18.953], [1.62, 1.959, 16.127], [9.942, 2.095, 18.65], [9.802, 3.2, 13.745], [4.705, 9.222, 18.602], [4.377, 0.17, 16.487], [9.914, 2.112, 13.323], [0.687, 0.233, 18.6], [7.28, 2.202, 17.952], [2.41, 10.07, 13.752], [4.169, 0.84, 14.426], [7.963, 5.482, 16.351], [1.278, 3.087, 16.715]]}, "run_times": ["melt and quench of 2 cells with the learned potential PET-MAD, 64 runs (166 atoms): 3,452 to 7,091 s each on 4 vCPUs (AMD EPYC).", "r²SCAN relaxation in VASP, 126 runs (166 atoms): 1,033 to 8,499 s each on 16 vCPUs (AMD EPYC, Intel Xeon).", "HSE06 single point in VASP, 4 runs (166 atoms): 1,476 to 3,916 s each on 16 vCPUs (AMD EPYC)."]}